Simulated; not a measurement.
{"formula": "Ca2GaNbO6", "space_group": "C2/m", "property": "spin–orbit splittings at the band edges", "method": {"name": "r²SCAN with spin–orbit coupling", "program": "our DFT code", "known_error": "In our tests on 11 semiconductors with no atom heavier than tellurium, r²SCAN's split-off energies were typically 5% under the measured ones (in Carrier and Wei, arXiv:cond-mat/0403409), while its gaps are usually too narrow, and its spin splittings have had only one test against measurement (Sakano et al., arXiv:1205.3005)."}, "notes": ["The bands, and so the gap, were made self-consistent with spin–orbit coupling, with no atom moved.", "The crystal has an inversion, which with time reversal keeps every level twofold, so no band's spins are split.", "Coordinates of k are in the reciprocal axes of the conventional cell.", "The remaining notes are on the crystal's structure and ground state.", "In a wide-gap oxide of Ti, V, Nb, Ta, Mo or W, the gap in r²SCAN is typically 0 to 15% below the measured edge of absorption, by our tests."], "values": {"r²SCAN_gap_without_the_coupling_eV": 4.01, "r²SCAN_gap_with_the_coupling_eV": 4.0, "valence_top_at": "zone-boundary point k = (1, 0, 0)", "conduction_bottom_at": "zone-boundary point k = (1, 0, 0)", "valence_spin_splitting_meV": 0, "valence_spin_splitting_coefficient_α_eV_Å": 0, "conduction_spin_splitting_meV": 0, "conduction_spin_splitting_coefficient_α_eV_Å": 0}, "structure": {"cell": {"a": 9.423, "b": 5.478, "c": 5.475, "beta": 125.27}, "sites": [["Ca", "4i", 0.2511, 0, 0.7659], ["Ga", "2a", 0, 0, 0], ["Nb", "2d", 0, 0.5, 0.5], ["O", "4i", 0.2507, 0, 0.3411], ["O", "8j", 0.0492, 0.2491, 0.7998]], "relaxed_in": "r²SCAN", "starting_structure": "a calculated one from the Alexandria database"}, "ground_state": {"method": "r²SCAN", "program": "our DFT code", "energy_above_hull_meV_per_atom": 18, "magnetic_order": "none"}, "repeats": [{"of": "a study of the band edges with spin–orbit coupling", "report": ["VASP calculated the crystal again in r²SCAN with spin–orbit coupling, self-consistently and with no atom moved. VASP's levels were taken at the k-points of our DFT code's edges. The bands without the coupling are our DFT code's.", "Band gap with the coupling: 3.98 eV, direct, at the zone-boundary point k = (1, 0, 0). Here k is in the reciprocal axes of the conventional cell.", "Without the coupling, neither edge is a threefold level that lies clear of the other bands, so no split-off energy is given.", "The crystal has an inversion, which with time reversal keeps every level twofold, so no band's spins are split."]}], "notes_on_the_results": {"notes": ["Without the coupling, neither edge is a threefold level that lies clear of the other bands, so no split-off energy is given."]}, "run_times": {"this_property": ["Our DFT code, r²SCAN+SOC single point with band energies (10 atoms, 72 k-points, with a search for the band edges over many further k-points): 15 s on 16 vCPUs (AMD EPYC)."]}}